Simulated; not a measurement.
{"formula": "Ho2BiO2", "space_group": "I4/mmm", "property": "electric field gradients and quadrupole couplings", "method": {"name": "r²SCAN", "program": "our DFT code", "known_error": "In our tests on 74 crystals, 83 quadrupole couplings of various elements lay typically 10% from the measured ones, and within 25% four times in five, though small ones can be far off."}, "notes": ["The gradients are for atoms at rest. Vzz is the tensor's principal value of largest size. A coupling is the size of eQVzz/h, for the isotope's tabulated quadrupole moment Q (Stone, IAEA, INDC(NDS)-0833, 2021, and for Bi arXiv:2503.19488). The gradients are calculated with harder PAW data than usual, which can change the gradients at elements other than Bi by about a tenth.", "Spin–orbit coupling is left out, which can move the gradients at and beside Bi. In our tests it moved some heavy elements' by next to nothing, and Bi's in Bi₂Se₃ by over half.", "In our tests on five metals of lanthanides with 4f in the core, each relaxed in both codes, our DFT code's and VASP's gradients at atoms other than the lanthanide and Pt differed by up to a quarter, and small ones and their asymmetries by more.", "Any hyperfine field from the 4f moments of Ho is left out.", "The remaining notes are on the crystal's structure and ground state.", "Ho is calculated as trivalent, with its 4f electrons held in the core, so their moment and levels are left out. Its PAW file is pslibrary's, regenerated with an added f projector that was set by agreement with VASP.", "The ground state's values with spin–orbit coupling are our DFT code's without it, plus the changes that VASP finds in r²SCAN, since our DFT code can't add it with our PAW files that hold 4f electrons in the core."], "caution": "Some of these results are doubtful; see the notes after them.", "structure": {"cell": {"a": 3.838, "c": 13.393}, "sites": [["Ho", "4e", 0, 0, 0.3315], ["Bi", "2a", 0, 0, 0], ["O", "4d", 0, 0.5, 0.25]], "relaxed_in": "r²SCAN", "starting_structure": "a calculated one from the Materials Project"}, "values": {"sites": {"Ho": {"Vzz_1e21_V_per_m2": null}, "Bi": {"Vzz_1e21_V_per_m2": -81.9, "asymmetry": 0.0, "Vzz_axis": "along c", "isotope": "209Bi", "quadrupole_coupling_size_MHz": 836, "highest_NQR_line_MHz": 139}, "O": {"Vzz_1e21_V_per_m2": 1.05, "asymmetry": 0.0, "isotope": "17O", "quadrupole_coupling_size_MHz": 0.647, "highest_NQR_line_MHz": 0.194}}}, "ground_state": {"method": "r²SCAN", "program": "our DFT code", "energy_above_hull_meV_per_atom": 0, "magnetic_order_without_4f_moments": "none"}, "notes_on_the_results": {"notes": ["In 10²¹ V/m², Vzz comes out as +12.1 (asymmetry 0.00) at Ho. That isn't given as a value, since the 4f electrons are frozen as a round shell, which leaves out their own gradient.", "By Löwdin's projections, Bi's p orbital along the axis of Vzz holds 1.46 electrons, and the two across it 1.16 each on average. These counts move charge from anions to cations, so they compare only between sites with like neighbours, and to about 0.03 electron. In our tests such counts followed large changes of a gradient, but not always those of about 10%.", "At O, a coarser mesh of k-points may change the gradient by up to a quarter, or by 0.04 × 10²¹ V/m² where it is small."]}, "run_times": {"this_property": ["Our DFT code, r²SCAN single point with electric field gradients, 2 runs (5 atoms, 800 eV cutoff): 13 s (1,944 k-points) and 24 s (3,969 k-points) on 4 vCPUs (AMD EPYC).", "Our DFT code, r²SCAN single point (5 atoms, 972 k-points): 10 s on 4 vCPUs (AMD EPYC).", "Together these used 3.1 vCPU-minutes."]}}